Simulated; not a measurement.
{"formula": "BaV2O5(SeO3)", "space_group": "Pnma", "property": "the band gap in the modified Becke–Johnson potential, a semilocal stand-in for a hybrid", "method": {"name": "the mBJ potential, starting from the crystal as relaxed in r²SCAN", "program": "VASP 6.6.1", "run_in": "mBJ", "in_general": "Tran and Blaha's potential (2009) is made for gaps. It is self-consistent on the ground state's structure and magnetic order, without spin–orbit coupling. In our tests against measured gaps, it erred by 0.2 eV without bias for 29 common s–p semiconductors, where r²SCAN was 0.55 too low. mBJ averaged 0.7 too low for wide-gap insulators, 0.4 for empty d shells and 1.3 for copper(I). Open d shells can be far off. VASP gives the potential and its levels, and our own scripts find the band edges.", "caveats": ["The authors of mBJ fitted its two parameters to the measured band gaps of 23 solids, and this crystal may have been among them."]}, "structure": {"cell": {"a": 14.051, "b": 5.366, "c": 9.02}, "sites": [["Ba", "4c", 0.0784, 0.25, 0.199], ["V", "4c", 0.2868, 0.25, 0.4404], ["V", "4c", 0.3391, 0.25, 0.0313], ["Se", "4c", 0.1021, 0.25, 0.7798], ["O", "4c", 0.2754, 0.25, 0.1878], ["O", "4c", 0.3043, 0.25, 0.614], ["O", "4c", 0.451, 0.25, 0.079], ["O", "4c", 0.4851, 0.25, 0.7373], ["O", "8d", 0.112, 0.0041, 0.9061], ["O", "8d", 0.1932, 0.0133, 0.4226]], "relaxed_in": "r²SCAN", "starting_structure": "a measured one from the Crystallography Open Database"}, "values": {"band_gap_in_mBJ_in_eV": 2.49, "excess_of_the_least_direct_gap_over_the_band_gap_in_mBJ_in_eV": 0.06}, "notes_on_the_results": {"notes": ["Band gap in mBJ, by VASP, on the structure that r²SCAN gave: 2.49 eV, indirect, from the zone-boundary point k = (0, 0.5, 0.5) to Γ. The least direct gap is 2.55 eV, at a point near k = (0, 0, 0.08). Here k is in the reciprocal axes of the conventional cell.", "The potential's strength c, which follows from the cell's mean of |∇ρ|/ρ, is 1.43. Becke and Johnson's own potential has c = 1.", "Band gap in r²SCAN itself, by our DFT code in the ground state: 2.13 eV, indirect, from the zone-boundary point k = (0, 0.5, 0.5) to Γ."]}, "run_times": {"this_calculation": ["VASP, mBJ ground state and band-edge search (48 atoms, 16 k-points): 54 min on 16 vCPUs (Intel Xeon)."]}}